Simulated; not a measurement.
{"formula": "SrBiCuTe3", "space_group": "P2_1/m", "property": "Bader charges", "method": {"name": "r²SCAN+rVV10, with Bader's analysis of the density", "program": "our DFT code", "known_error": "In our tests on over 100 crystals, our DFT code's and VASP's mean charges of an element differed by 0.01 e in the median, and by about 0.3 e at most, in perchlorates, where our DFT code's match a calculation with all the electrons."}, "notes": ["Sites are numbered by element in the order of the structure's list, and are given only where an element's atoms differ by 0.05 e or more.", "A Bader charge is not an oxidation state: in a salt it's usually smaller, and in an alloy it also counts how the atoms share the space.", "Our own script averages the atoms' charges, and gives any maximum of the density on a bond between two like atoms of a non-metal or metalloid to those atoms.", "The values leave out spin–orbit coupling.", "The remaining notes are on the crystal's structure and ground state.", "The ground state's two gaps alone don't show whether spin–orbit coupling has inverted the bands.", "r²SCAN+rVV10 puts Cu's and Ag's filled d levels too high, so such a compound's gap is typically 0.6 to 1.1 eV too narrow, and can close.", "With spin–orbit coupling a gap in r²SCAN+rVV10 is usually too narrow, unless the bands are inverted, so it needn't be nearer the real one than the gap without."], "structure": {"cell": {"a": 9.315, "b": 4.356, "c": 9.525, "beta": 102.33}, "sites": [["Sr", "2e", 0.1707, 0.25, 0.2459], ["Bi", "2e", 0.6636, 0.25, 0.1532], ["Cu", "2e", 0.0657, 0.25, 0.5653], ["Te", "2e", 0.1057, 0.25, 0.8684], ["Te", "2e", 0.5696, 0.25, 0.8191], ["Te", "2e", 0.7808, 0.25, 0.4834]], "relaxed_in": "r²SCAN+rVV10", "starting_structure": "a calculated one from the Alexandria database"}, "values": {"mean_charges_e": {"Sr": 1.47, "Bi": 0.9, "Cu": 0.14, "Te": -0.84}, "charges_of_unlike_sites_e": {"Te1": -0.92, "Te2": -0.83, "Te3": -0.76}, "mean_basin_volumes_Å3": {"Sr": 20.6, "Bi": 25.4, "Cu": 15.6, "Te": 42.1}}, "ground_state": {"method": "r²SCAN+rVV10", "program": "our DFT code", "energy_above_hull_meV_per_atom": 53, "magnetic_order": "none"}, "run_times": {"this_property": ["Our DFT code, r²SCAN+rVV10 single point with Bader charges (12 atoms, 100 k-points): 16 s on 16 vCPUs (AMD EPYC)."]}}